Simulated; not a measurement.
{"formula": "Dy2S3", "space_group": "Pnma", "property": "an insulator's quasiparticle gap, as photoemission measures it", "method": {"name": "a repeat of G₀W₀, starting from the crystal as relaxed in r²SCAN", "program": "Our DFT code for the ground state", "settings": {"start": "r²SCAN"}, "as_run": ["VASP couldn't repeat G₀W₀ from r²SCAN. VASP has no PAW file for GW of Dy."], "the_first_calculation_in_general": "One step of many-body perturbation theory corrects a starting functional's band edges for screened exchange and correlation. Excitons, phonons and spin–orbit coupling, which usually lower absorption edges, are left out. Started from r²SCAN it averaged 0.1 eV above 24 simple solids' measured gaps, and started from HSE06 0.3, scattering by 0.2. From r²SCAN, shallow filled d levels left gaps too narrow, by 1.4 eV in CuCl and 0.5 in ZnO, probably partly because our basis is incomplete. Our DFT code calculates the quasiparticle levels. Our own scripts extrapolate them in plane waves and k-points, interpolate the corrections onto the crystal's denser bands, and for heavy atoms may estimate spin–orbit coupling from its effect in r²SCAN.", "caveats": ["Our PAW files hold the 4f electrons of Dy in the core, as those of a trivalent ion, so its 4f moments and levels are left out unless a method treats that shell by name."]}, "values": {}, "structure": {"cell": {"a": 7.303, "b": 3.876, "c": 15.158}, "sites": [["Dy", "4c", 0.1392, 0.25, 0.2049], ["Dy", "4c", 0.2661, 0.25, 0.9575], ["S", "4c", 0.0105, 0.25, 0.3927], ["S", "4c", 0.1521, 0.25, 0.7816], ["S", "4c", 0.377, 0.25, 0.5679]], "relaxed_in": "r²SCAN", "starting_structure": "a measured one from the Crystallography Open Database"}, "notes_on_the_results": {"notes": ["VASP couldn't repeat G₀W₀ from r²SCAN. VASP has no PAW file for GW of Dy."]}}